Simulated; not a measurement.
{"formula": "Pr3Cu4Sn4", "space_group": "Immm", "property": "orbital make-up of the electronic states", "method": {"name": "r²SCAN, with Löwdin's projections of the states", "program": "our DFT code", "known_error": "In our tests on 61 crystals, our DFT code and VASP agreed within 0.05 eV on a centre and 1 point on a share nine times in ten, but another choice of orbitals often changes a share by 10 to 60% of itself, and typically moves a centre by 0.1 eV, or by 0.3 for an early metal's d and 0.7 for a metal's p."}, "notes": ["Our DFT code projects the states on free atoms' orbitals, made orthogonal by Löwdin's method, and our own script averages over energy, so counts and shares are approximate.", "A shell's centre is the mean energy of the middle 80% of its filled states, over all its element's atoms, and its marks are the means around their 10% and 90% points. Its count includes its share of the bonds, so a formally empty shell has one too.", "Energies are from the Fermi level, and states are counted down to −12 eV, or −17 for Pr 5d, Sn 5s and Sn 5p. A shell may have gaps between its marks, so its centre is a mean and needn't be a level. Weight in a distant band can pull a mark far out, and the centre too.", "Densities of states are of both spins, and are converged to about 5%, except beside narrow peaks and in dips. Those at the Fermi level are averaged over about 0.1 eV, so beside a steep edge they take in its tail.", "The rest of the states lies in shells that aren't named, such as most elements' outer s, or in no orbital, as between the atoms. Most metals' empty p shells aren't projected on, so their neighbours' counts and shares take in part of that weight.", "The d shell of Pr is wide enough to take in part of the neighbours' states, so its weight in the filled states and at the Fermi level can be too high.", "These states are calculated without spin–orbit coupling, which would split Sn 5p.", "The remaining notes are on the crystal's structure and ground state.", "Pr is calculated as trivalent, with its 4f electrons held in the core, so their moment and levels are left out. Its PAW file is pslibrary's, regenerated with an added f projector that was set by agreement with VASP.", "The ground state's values with spin–orbit coupling are our DFT code's without it, plus the changes that VASP finds in r²SCAN, since our DFT code can't add it with our PAW files that hold 4f electrons in the core."], "structure": {"cell": {"a": 4.593, "b": 7.027, "c": 15.108}, "sites": [["Pr", "2a", 0, 0, 0], ["Pr", "4j", 0.5, 0, 0.3657], ["Cu", "8l", 0, 0.3193, 0.3332], ["Sn", "4h", 0, 0.1993, 0.5], ["Sn", "4i", 0, 0, 0.2164]], "relaxed_in": "r²SCAN", "starting_structure": "a calculated one from the Materials Project"}, "values": {"filled_shells": {"Pr 5d": {"electrons_per_atom": 2.3, "centre_eV": -2.15, "lower_mark_eV": -6.4, "upper_mark_eV": -0.4}, "Cu 3d": {"electrons_per_atom": 9.7, "centre_eV": -2.87, "lower_mark_eV": -3.6, "upper_mark_eV": -2.0}, "Sn 5s": {"electrons_per_atom": 1.4, "centre_eV": -7.56, "lower_mark_eV": -8.9, "upper_mark_eV": -3.7}, "Sn 5p": {"electrons_per_atom": 3.1, "centre_eV": -2.35, "lower_mark_eV": -4.8, "upper_mark_eV": -0.7}}, "states_at_the_fermi_level_per_eV_per_atom": 0.21, "mean_states_per_eV_per_atom_in_ranges_from_the_fermi_level": {"−1.5 to 0 eV": 0.65, "−0.3 to 0 eV": 0.29, "0 to 0.3 eV": 0.15, "0 to 1.5 eV": 0.28}, "shares_at_the_fermi_level_percent": {"Pr 5d": 45, "Sn 5p": 34, "Cu 3d": 12, "Sn 5s": 2, "the rest": 7}, "states_at_the_fermi_level_per_eV_per_atom_of_its_element": {"Pr 5d": 0.34, "Cu 3d": 0.069, "Sn 5s": 0.011, "Sn 5p": 0.2}}, "ground_state": {"method": "r²SCAN", "program": "our DFT code", "energy_above_hull_meV_per_atom": 0, "magnetic_order_without_4f_moments": "none"}, "notes_on_the_results": {"notes": ["Within 1.5 eV of the Fermi level the density of states, per eV and atom and averaged over about 0.1 eV, is highest (1.08) at −0.90 eV. Within 1.5 eV of the Fermi level it is lowest (0.14) at +0.25 eV."]}, "run_times": {"this_property": ["Our DFT code, r²SCAN single point with density of states (11 atoms, 8×8×8 k-mesh, 15×15×15 k-mesh for the density of states): 86 s on 16 vCPUs (AMD EPYC)."]}}